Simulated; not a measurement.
{"formula": "HfZrO4", "space_group": "I4_1md", "property": "orbital make-up of the electronic states", "method": {"name": "r²SCAN, with Löwdin's projections of the states", "program": "our DFT code", "known_error": "In our tests on 61 crystals, our DFT code and VASP agreed within 0.05 eV on a centre and 1 point on a share nine times in ten, but another choice of orbitals often changes a share by 10 to 60% of itself, and typically moves a centre by 0.1 eV, or by 0.3 for an early metal's d and 0.7 for a metal's p."}, "notes": ["Our DFT code projects the states on free atoms' orbitals, made orthogonal by Löwdin's method, and our own script averages over energy, so counts and shares are approximate.", "A shell's centre is the mean energy of the middle 80% of its filled states, over all its element's atoms, and its marks are the means around their 10% and 90% points. Its count includes its share of the bonds, so a formally empty shell has one too.", "What a shell has below the lowest energy that is counted, as in the 2s bands of N, O and F, is left out, so its count can be short.", "Energies are from the valence-band top, and states are counted down to −12 eV. A shell may have gaps between its marks, so its centre is a mean and needn't be a level. Weight in a distant band can pull a mark far out, and the centre too.", "The shares of the highest filled and the lowest empty state are means over any states that are degenerate with them. Those within 0.3 eV can differ, since a flatter band nearby can outweigh that state.", "The rest of the states lies in shells that aren't named, such as most elements' outer s, or in no orbital, as between the atoms. Most metals' empty p shells aren't projected on, so their neighbours' counts and shares take in part of that weight.", "These states are calculated without spin–orbit coupling, which would split Hf 5d.", "The remaining notes are on the crystal's structure and ground state.", "The gap in r²SCAN is typically 20 to 30% too narrow, by our tests."], "values": {"filled_shells": {"Hf 5d": {"electrons_per_atom": 1.6, "centre_eV": -3.17, "lower_mark_eV": -4.5, "upper_mark_eV": -1.0}, "Zr 4d": {"electrons_per_atom": 1.7, "centre_eV": -3.13, "lower_mark_eV": -4.5, "upper_mark_eV": -0.9}, "O 2p": {"electrons_per_atom": 4.9, "centre_eV": -2.15, "lower_mark_eV": -4.2, "upper_mark_eV": -0.4}}, "shares_within_0.3_eV_of_the_valence_band_top_percent": {"O 2p": 95, "Zr 4d": 2, "Hf 5d": 1, "the rest": 2}, "shares_within_0.3_eV_of_the_conduction_band_bottom_percent": {"Zr 4d": 79, "Hf 5d": 12, "O 2p": 6, "the rest": 2}, "shares_of_the_highest_filled_state_percent": {"O 2p": 98, "the rest": 1}, "shares_of_the_lowest_empty_state_percent": {"Zr 4d": 79, "Hf 5d": 20, "O 2p": 1}}, "structure": {"cell": {"a": 7.178, "c": 10.43}, "sites": [["Hf", "8b", 0, 0.2498, 0], ["Zr", "8b", 0, 0.2502, 0.501], ["O", "4a", 0, 0, 0.1514], ["O", "4a", 0, 0, 0.4016], ["O", "4a", 0, 0, 0.6531], ["O", "4a", 0, 0, 0.9029], ["O", "16c", 0.2482, 0.2489, 0.8488]], "relaxed_in": "r²SCAN", "starting_structure": "a calculated one from the Alexandria database"}, "ground_state": {"method": "r²SCAN", "program": "our DFT code", "energy_above_hull_meV_per_atom": 37, "magnetic_order": "none"}, "run_times": {"this_property": ["Our DFT code, r²SCAN single point with density of states (24 atoms, 5×5×5 k-mesh, 11×11×11 k-mesh for the density of states): 76 s on 16 vCPUs (AMD EPYC)."]}}